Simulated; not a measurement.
{"formula": "Mg12In3Ga", "space_group": "P4/mmm", "property": "plasma frequency and Fermi velocity", "method": {"name": "r²SCAN", "program": "The DFT code and BoltzTraP2 26.3.1", "known_error": "In our tests on 28 metals, its plasma frequencies missed the measured ones by 13% in the median and were mostly too high, most of all in the magnets Fe and FeSn, at 1.7 and 2.6 times the measured."}, "notes": ["BoltzTraP2 interpolated the bands from 7200 irreducible k-points. The sums over the Fermi surface are at 300 K, without spin–orbit coupling. The plasma frequency is Drude's, unscreened. All electrons are taken to have one mean free path λ, which isn't calculated. Correlations that make electrons heavier are left out."], "structure": {"cell": {"a": 4.431, "c": 17.679}, "sites": [["Mg", "1a", 0, 0, 0], ["Mg", "1b", 0, 0, 0.5], ["Mg", "2g", 0, 0, 0.2542], ["Mg", "4i", 0, 0.5, 0.127], ["Mg", "4i", 0, 0.5, 0.3815], ["In", "1c", 0.5, 0.5, 0], ["In", "2h", 0.5, 0.5, 0.2537], ["Ga", "1d", 0.5, 0.5, 0.5]], "relaxed_in": "r²SCAN", "starting_structure": "a calculated one from the Alexandria database"}, "values": {"plasma_frequency_eV": 7.27, "rms_fermi_velocity_1e5_m_per_s": 10.8, "resistivity_times_mean_free_path_1e-16_ohm_m2": 10.4, "lowest_plasma_frequency_eV": 7.03, "highest_plasma_frequency_eV": 7.38, "resistivity_times_mean_free_path_along_best_axis_1e-16_ohm_m2": 10.1, "resistivity_times_mean_free_path_along_worst_axis_1e-16_ohm_m2": 11.2}, "ground_state": {"method": "r²SCAN", "program": "dft", "energy_above_hull_meV_per_atom": 12, "magnetic_order": "none"}, "notes_on_the_results": {"notes": ["The plasma frequency is 7.38 eV in the ab plane and 7.03 along c, with a root mean square of 7.27. On their own k-mesh, these sums have 0.37 states per eV and atom at the Fermi level.", "The resistivity times λ is 10.1 × 10⁻¹⁶ Ω m² in the ab plane and 11.2 along c, with a harmonic mean of 10.4."]}, "run_times": {"this_property": ["r²SCAN single point with band energies, 18 runs (16 atoms, 243 k-points): from 9 s (bands at 40 k-points) to 70 s (bands at 1,440 k-points) on 16 vCPUs (AMD EPYC), summing to 12 min.", "BoltzTraP2, band interpolation and Boltzmann transport, 6 runs (16 atoms): from 11 s (11 bands, 40 irreducible k-points) to 75 s (14 bands, 2,673 irreducible k-points) on 4 vCPUs (AMD EPYC), summing to 2.8 min.", "BoltzTraP2, band interpolation and Boltzmann transport (16 atoms, 14 bands, 7,200 irreducible k-points): 4.2 min on 32 vCPUs (AMD EPYC).", "Together these used 5.6 vCPU-hours."]}}